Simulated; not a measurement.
{"formula": "Fe2CoGa", "space_group": "F-43m", "property": "relaxed structure and ground state", "method": {"name": "PBE", "program": "dft", "in_general": "The crystal is relaxed with density functional theory in a plane-wave PAW code, using PBE, a GGA functional, with spin. DFT starts from a learned potential's guess (PET-MAD or PET-OMat) where that lies near the starting structure, and from the starting structure too where the guess goes far. A few collinear magnetic orders are tried wherever a moment survives, and the relaxation keeps the starting symmetry unless such an order lowers it. All this is at 0 K, for perfectly ordered crystals, without zero-point energy, spin–orbit coupling, a Hubbard U or long-range dispersion forces."}, "values": {"volume_Å3_per_atom": 11.76, "density_g_per_cm3": 8.48, "formation_energy_eV_per_atom": -0.142, "band_gap_eV": 0.0, "magnetic_order": "ferromagnetic", "net_spin_moment_μB_per_formula_unit": 5.33, "largest_atomic_spin_moment_μB": 2.57}, "structure": {"cell": {"a": 5.73}, "sites": [["Fe", "4a", 0, 0, 0], ["Fe", "4c", 0.25, 0.25, 0.25], ["Co", "4b", 0.5, 0.5, 0.5], ["Ga", "4d", 0.75, 0.75, 0.75]], "relaxed_in": "PBE", "starting_structure": "a calculated one from the Materials Project", "before_relaxation": {"space_group": "F-43m", "cell": {"a": 5.711}, "sites": [["Fe", "4a", 0, 0, 0], ["Fe", "4c", 0.25, 0.25, 0.25], ["Co", "4b", 0.5, 0.5, 0.5], ["Ga", "4d", 0.75, 0.75, 0.75]]}}, "notes_on_the_results": {"notes": ["Relaxed Fe₂CoGa: space group F-43m, 4 atoms in the primitive cell, 11.76 Å³ per atom, 8.48 g/cm³", "Neighbours: Fe1 has 4 Fe at 2.48 Å, 4 Ga at 2.48 Å and 6 Co at 2.87 Å. Fe2 has 4 Fe at 2.48 Å, 4 Co at 2.48 Å and 6 Ga at 2.87 Å. Co has 10 Fe (4 at 2.48 and 6 at 2.87 Å) and 4 Ga at 2.48 Å. Ga has 10 Fe (4 at 2.48 and 6 at 2.87 Å) and 4 Co at 2.48 Å.", "Formation energy: −0.142 eV per atom, from ferromagnetic bcc Fe (space group Im-3m), ferromagnetic hcp Co (space group P6_3/mmc) and α-Ga (space group Cmce).", "Magnetism: ferromagnetic, with a net moment of 5.33 μB per formula unit (μ₀M = 1.320 T). The moments within atomic spheres, whose radii are about 0.4 of each atom's shortest bond and so grow with it, are Fe1 1.82, Fe2 2.57, Co 1.16, Ga −0.06 μB.", "This is the lowest state found from 17 collinear starts. On the structure relaxed from parallel spins, rougher runs with fewer k-points give the states these energies in meV per Fe or Co atom, by the share of pairs that are opposed: parallel, 0; 1/4 of Fe1–Fe2 at 2.48 Å and 1/3 of Co–Fe1 at 2.87 Å (0.9 μB on Co), +76; 1/4 of Fe1–Fe2 at 2.48 Å and half of Co–Fe1 at 2.87 Å (0.9 μB on Co), +81. With each relaxed and with the full k-points, the best other state lies 79 meV per Fe or Co atom higher. The list leaves out further states, from +117 up.", "Band gap (PBE): none, so it is a metal. The density of states at the Fermi level, averaged over about 0.1 eV, is 0.93 per eV per atom. Its spin polarisation is 39%, in favour of the minority spin."]}, "run_times": {"this_calculation": ["The learned potential PET-OMat, first guess at the structure, which DFT may not use (4 atoms): 11 s on 4 vCPUs (AMD EPYC).", "PBE single point, 11 runs: from 4 s (4 atoms, 9×9×9 k-mesh, light settings) to 23 s (8 atoms, 432 k-points, spin-polarised, light settings) on 4 vCPUs, summing to 1.7 min.", "PBE relaxation, 2 runs (4 atoms, spin-polarised): 13 s (9×9×9 k-mesh, 6 steps) and 20 s (16×16×16 k-mesh, 5 steps) on 4 vCPUs.", "PBE relaxation (8 atoms, 500 k-points, spin-polarised, 6 steps): 13 s on 16 vCPUs (Intel Xeon).", "PBE single point, 9 runs (spin-polarised, light settings): from 5 s (4 atoms, 9×9×9 k-mesh) to 2.3 min (8 atoms, 432 k-points) on 4 vCPUs, summing to 6.3 min.", "PBE single point (16 atoms, 216 k-points, spin-polarised, light settings): 6.0 min on 16 vCPUs (Intel Xeon).", "PBE single point with band energies (4 atoms, 16×16×16 k-mesh, bands at 145 k-points, spin-polarised): 19 s on 4 vCPUs (Intel Xeon).", "Together these used 2.3 vCPU-hours."]}}